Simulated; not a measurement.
{"formula": "Pt5SnSi", "space_group": "P4/mmm", "property": "surface energy and work function", "of": {"face": "(1 0 0)", "termination": "half a plane of Pt2Sn, with Pt3Si at 1.99 Å beneath it as cut"}, "method": {"name": "r²SCAN on a slab", "program": "dft", "known_error": "In our r²SCAN tests, work functions were 0.2 eV too low on average and up to 0.7 (37 faces of 16 crystals), and five elements' mean surface energies within 21% of measurement; compounds' are untested."}, "notes": ["The surface stress is rough: in our test on one face of a metal, it went from 0.8 to 1.9 N/m with the mesh and the thickness.", "The cut leaves half of one plane on each side, and a face that ends in a whole plane can have very different values.", "The cut breaks 21.4 Pt–Pt (2.81 to 2.88 Å), 21.4 Pt–Sn (2.81 to 2.88 Å) and 7.1 Pt–Si (2.46 Å) bonds per nm², for the two new faces together.", "The slab is bare and stoichiometric. A learned potential (PET-OMat) chose its cut and starting positions, from which r²SCAN relaxed it. A reconstruction may have been missed, and no other thickness was tried.", "The values leave out spin–orbit coupling."], "values": {"surface_energy_J_per_m2": 1.85, "work_function_eV": 4.7, "tensile_surface_stress_averaged_over_directions_N_per_m": 1.5, "outer_atoms_move_out_from_slab_middle_A": {"Pt": -0.23, "Sn": -0.17}}, "structure": {"cell": {"a": 3.978, "c": 7.042}, "sites": [["Pt", "1a", 0, 0, 0], ["Pt", "4i", 0, 0.5, 0.2956], ["Sn", "1c", 0.5, 0.5, 0], ["Si", "1b", 0, 0, 0.5]], "relaxed_in": "r²SCAN", "starting_structure": "a calculated one from the Materials Project", "slab": {"atoms": 56, "thickness_A": 15.9, "surface_cell": {"a": 7.04, "b": 7.96, "gamma": 90.0}}}, "ground_state": {"method": "r²SCAN", "program": "dft", "energy_above_hull_meV_per_atom": 0, "magnetic_order": "none"}, "notes_on_the_results": {"notes": ["Another cut of this face gives 1.85 J/m², as the mean of its two sides."]}, "run_times": {"this_property": ["The learned potential PET-OMat, first guess at the structure, which DFT may not use (7 atoms): 8 s on 4 vCPUs (Intel Xeon).", "The learned potential PET-OMat, screening and relaxations of candidate slabs, 3 runs (at most 112 atoms): from 35 s (1 face) to 3.0 min (13 faces) on 16 vCPUs, summing to 4.2 min.", "r²SCAN relaxation in a fixed cell, 2 runs (cell with vacuum, 4 steps): 20 s (14 atoms, 100 k-points) and 75 s (35 atoms, 28 k-points) on 4 vCPUs.", "r²SCAN single point, 4 runs: from 16 s (7 atoms, 1,960 k-points) to 1.9 min (35 atoms, 60 k-points, cell with vacuum) on 4 vCPUs, summing to 3.7 min.", "r²SCAN relaxation in a fixed cell, 3 runs (cell with vacuum): from 62 s (28 atoms, 50 k-points, 6 steps) to 2.1 min (56 atoms, 30 k-points, 6 steps) on 16 vCPUs (Intel Xeon), summing to 4.2 min.", "r²SCAN single point, 5 runs: from 26 s (14 atoms, 952 k-points) to 2.4 min (56 atoms, 56 k-points, cell with vacuum) on 16 vCPUs (Intel Xeon), summing to 6.4 min.", "r²SCAN single point (7 atoms, 1,904 k-points): 51 s on 4 vCPUs (Intel Xeon).", "Together these used 4.4 vCPU-hours.", "These runs were for 5 cuts of its faces together."]}}